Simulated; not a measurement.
{"formula": "Y8AsTe3S3", "space_group": "R-3m", "property": "orbital make-up of the electronic states", "method": {"name": "r²SCAN+rVV10, with Löwdin's projections of the states", "program": "our DFT code", "known_error": "In our tests on 61 crystals, our DFT code and VASP agreed within 0.05 eV on a centre and 1 point on a share nine times in ten, but another choice of orbitals often changes a share by 10 to 60% of itself, and typically moves a centre by 0.1 eV, or by 0.3 for an early metal's d and 0.7 for a metal's p."}, "notes": ["Our DFT code projects the states on free atoms' orbitals, made orthogonal by Löwdin's method, and our own script averages over energy, so counts and shares are approximate.", "A shell's centre is the mean energy of the middle 80% of its filled states, over all its element's atoms, and its marks are the means around their 10% and 90% points. Its count includes its share of the bonds, so a formally empty shell has one too.", "Energies are from the Fermi level, and states are counted down to −17 eV. A shell may have gaps between its marks, so its centre is a mean and needn't be a level. Weight in a distant band can pull a mark far out, and the centre too.", "Densities of states are of both spins, and are converged to about 5%, except beside narrow peaks and in dips. Those at the Fermi level are averaged over about 0.1 eV, so beside a steep edge they take in its tail.", "The rest of the states lies in shells that aren't named, such as most elements' outer s, or in no orbital, as between the atoms. Most metals' empty p shells aren't projected on, so their neighbours' counts and shares take in part of that weight.", "The d shell of Y is wide enough to take in part of the neighbours' states, so its weight in the filled states and at the Fermi level can be too high.", "These states are calculated without spin–orbit coupling, which would split Te 5p."], "structure": {"cell": {"a": 8.09, "c": 20.624}, "sites": [["Y", "6c", 0, 0, 0.2661], ["Y", "18h", 0.1617, 0.8383, 0.5944], ["As", "3a", 0, 0, 0], ["Te", "9d", 0.5, 0, 0.5], ["S", "9e", 0.5, 0, 0]], "relaxed_in": "r²SCAN+rVV10", "starting_structure": "a calculated one from the Alexandria database"}, "values": {"filled_shells": {"Y 4d": {"electrons_per_atom": 2.2, "centre_eV": null, "lower_mark_eV": null, "upper_mark_eV": -0.3}, "As 4s": {"electrons_per_atom": 1.5, "centre_eV": -11.48, "lower_mark_eV": -11.5, "upper_mark_eV": -10.9}, "As 4p": {"electrons_per_atom": 3.9, "centre_eV": -3.4, "lower_mark_eV": -4.7, "upper_mark_eV": -2.8}, "Te 5s": {"electrons_per_atom": 1.6, "centre_eV": -12.56, "lower_mark_eV": -12.9, "upper_mark_eV": -12.1}, "Te 5p": {"electrons_per_atom": 4.5, "centre_eV": -4.15, "lower_mark_eV": -5.5, "upper_mark_eV": -2.9}, "S 3p": {"electrons_per_atom": 4.6, "centre_eV": -5.58, "lower_mark_eV": -6.3, "upper_mark_eV": -4.4}}, "states_at_the_fermi_level_per_eV_per_atom": 0.34, "mean_states_per_eV_per_atom_in_ranges_from_the_fermi_level": {"−1.5 to 0 eV": 0.4, "−0.3 to 0 eV": 0.37, "0 to 0.3 eV": 0.32, "0 to 1.5 eV": 0.58}, "shares_at_the_fermi_level_percent": {"Y 4d": 85, "Te 5p": 4, "S 3p": 2, "As 4p": 1, "the rest": 7}, "states_at_the_fermi_level_per_eV_per_atom_of_its_element": {"Y 4d": 0.54, "As 4s": 0.002, "As 4p": 0.047, "Te 5s": 0.004, "Te 5p": 0.07, "S 3p": 0.037}}, "ground_state": {"method": "r²SCAN+rVV10", "program": "our DFT code", "energy_above_hull_meV_per_atom": 58, "magnetic_order": "none"}, "notes_on_the_results": {"notes": ["Part of Y 4d lies far down, among the s bands, which pull its lower mark down to −9.4 eV, and can pull its centre too, which comes out at −3.12 eV, so neither is given as a value.", "Within 1.5 eV of the Fermi level the density of states, per eV and atom and averaged over about 0.1 eV, is highest (0.84) at the upper end of that range. Within 1.5 eV of the Fermi level it is lowest (0.078) at the lower end of that range."]}, "run_times": {"this_property": ["Our DFT code, r²SCAN+rVV10 single point with density of states (15 atoms, 6×6×6 k-mesh, 10×10×10 k-mesh for the density of states): 87 s on 16 vCPUs (Intel Xeon)."]}}